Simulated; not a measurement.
{"title": "A matched pair for the selective deposition of Mo: MoOCl₄, with no inhibitor, on Mo(110) and on fluorinated SiO₂", "precursor": "MoOCl₄ [tetrachlorooxomolybdenum]", "co-reactant": "H₂ [hydrogen]", "series": ["Selective deposition: each precursor, with no inhibitor, on two surfaces. The first is bare Mo(110), and the second is amorphous SiO₂ with 4.1 F per nm²", "Selective deposition: MoOCl₄ [tetrachlorooxomolybdenum], with no inhibitor, on two surfaces. The first is bare Mo(110), and the second is each member in turn"], "method": "Plane-wave PAW DFT, on periodic slabs. Learned potentials quenched any glass and proposed the poses and paths, and r²SCAN+rVV10 refined the lowest, so it gives the structures, bond lengths and charges. The other functionals' energies are single points on those structures, with hybrids only where the slab has a gap. A lower pose or path may exist, and only a few sorts of first reaction were searched.", "known_errors": "Such calculations failed our test of whether they predict a measured selectivity. A kinetic rule, which we fixed beforehand, turned their energies into a call of growth on one surface, on the other, or with no selectivity. It was right for 22 of 50 published cases (44%), where always saying “no selectivity” is right for 25. Of the 25 selective cases it got 6 and had 3 backwards, and it called 9 of the other 25 selective. Where all the functionals agreed it was right for 19 of 38. On 24 further cases it got 11, as does that same guess. This tests the slabs, the energies and that rule together, and says nothing of any one energy's accuracy. The simpler comparisons of rates that are given here weren't tested themselves, and neither they nor the methods' agreement should be read as a forecast of whether or where a film grows. Each surface is one small, ideal patch, which is taken to stay as it is. A rate is that of the most reactive site that was found, however scarce, so a face with few such sites can seem as reactive as one with many. Steps, grain boundaries, dirt, later reactions, the precursor's decomposition in the gas and the growth of nuclei are left out, so a ratio of first steps' rates isn't a film's selectivity. This method's transition states missed our check against measurements: r²SCAN+rVV10 put 18 of 19, mostly of small molecules on silicon and metals, lower against the gas than experiments do, and was off by 0.38 eV on average (76% of their mean size, or 3.7 decades in a rate at 250 °C), and rev-vdW-DF2 by 0.30 eV (59%). A second check judged r²SCAN+rVV10's mean errors by pass marks that we fixed beforehand. Its measurements are mostly of small molecules, and its desorptions mostly of weakly bound ones, near 200 K. The 55 free-energy barriers to desorption from metals were 22% off, mostly too high, which passes, but is no better than guessing one value for all (rev-vdW-DF2 was 30% off, mostly too low, and misses). Without Au and Ag r²SCAN+rVV10's error is 32%, which would miss. The 31 on bare oxides and graphite were 18% off, which passes (rev-vdW-DF2 was 29% off, and misses). The 20 prefactors of desorption were 1.5 decades off, mostly too high, which only just passes, but is no better than guessing one value for all. The 16 free-energy barriers to a first reaction on metals were 26% off, mostly too low, which misses (rev-vdW-DF2 was 26% off, mostly too low, and misses). The 14 free-energy barriers to a layer's decomposition on metals were 51% off, mostly too high, which misses, and is no better than guessing one value for all (rev-vdW-DF2 was 50% off, and misses). The worst was four times too high, in a perfect layer that left its fragments no free site, and 3 more layers gave no value. The 10 chances that a precursor reacts at a collision were 4.2 decades off, too high in 8, which misses, and is no better than guessing one value for all (rev-vdW-DF2 was 4.0 decades off, too high in 8, and misses). About half of those references are our estimates from the dose that saturates a face, whereas the calculation is for its best site. The 12 chances that H₂ or CH₄ reacts at a collision with a metal were 1.6 decades off, too high in 12, which passes (rev-vdW-DF2 was 1.0 decades off, too high in 10, and passes). The 43 full layers' densities were 27% off, which misses. On metals the outcome was right for 42 of 43 molecules that react on heating, and 18 of 27 that leave whole, which misses. Another 5 of its slowest cases hadn't ended. No rate was checked for a precursor of Mo, Ru or Hf, on a native oxide, or for any precursor on a layer. The fluorinated SiO₂ slab isn't in its lowest form. The values here count from the slab as it was prepared, unless they say otherwise.", "definitions": "Energies are electronic ones, in eV, with no zero-point term. A binding energy, a top and a reaction energy count from the surface and the molecule apart, and are negative where they lie lower. A reaction's top is its highest saddle, or what stands in for one, and its products may lie higher still. Its barrier is that top above the whole molecule's bound state, as it's given. No barrier was searched between that state and the gas or a path's start, so the desorption barrier is taken as the binding's size. A reaction's values are those of the site where its path was followed, and its product may lie lower at another. A table of the fastest reaction's rates takes each method's own fastest at each temperature. A star marks what is bound to the surface, and ·H a molecule or ligand that has taken up a hydrogen.", "rates": {"about": "Rates are by transition-state theory, from each named method's energies on r²SCAN+rVV10's structures, with a value for each temperature. The spread is the range of the methods' logarithms. rev-vdW-DF2 and optB88-vdW are close kin, so their agreement shows little. Gases are ideal, with their translation, rigid rotation, symmetry number and spin. Calculated vibrations are r²SCAN+rVV10's harmonic ones, of the whole molecule and of the surface's light atoms that it engages. A small imaginary one counts as real, and any under 50 cm⁻¹ is raised to that. Estimated vibrations come from a rule of ours, which turns a gas's rigid motions into soft vibrations and is fitted to calculated ones, so their prefactors are only typical ones. On 919 calculated states, most of them outside that fit, it misses the free energy's thermal part by 12% on average (about 13-fold in a rate at 280 °C), and by far more with bulky ligands, so it's shifted to match a like calculated state where there is one. Every site is taken to cover 0.2 nm², to match the calculated one, to ignore its neighbours and to trap each molecule that strikes it while it's empty. Desorption follows from that by detailed balance. “At once” marks a constant over kT/h, about 10¹³ s⁻¹, where this theory fails and no spread is given. A reaction's rate is how fast an unreacted site is converted for good, if that were its only reaction. A product can fall back until its by-product leaves, or until a further step uses it up, which is assumed to take a second. Only the time that a site spends unreacted is counted, so a rate can exceed that step's. An H atom that splits off an arriving molecule on a metal is assumed not to return. The rate includes the wait for a molecule, so it can't exceed the collisions, and methods that all reach that limit may still differ on the barrier. Tunnelling, other conformers and a weakly bound molecule's free gliding are left out, so the spread isn't the whole error. These are single steps on an ideal face, and not rates of growth.", "celsius": [250, 400, 550], "pressures_Pa": {"precursor": 10, "co-reactant": 100}}, "surfaces": {"Mo(110)": {"is": "bare Mo(110)", "work_function_eV": {"r²SCAN+rVV10": 4.74}}, "fluorinated SiO₂": {"is": "amorphous SiO₂ with 4.1 F per nm²", "note": "This is one patch of 1.5 nm² of one glass, whose sites differ from each other and from other patches'. It has strained small rings, and hollows about 5 Å deep. Its highest filled level lies at its back.", "slab's_band_edges_from_the_vacuum_eV": {"r²SCAN+rVV10": {"highest_filled": -8.84, "lowest_empty": -2.34}, "HSE06-D3(BJ)": {"highest_filled": -9.82, "lowest_empty": -2.16}}}}, "precursor_on_the_clean_surfaces": {"Mo(110)": {"cell": "1.12 nm², 64 atoms before the gas, 3×3 k-points and 540 eV", "doubts": ["Some of these results are doubtful; see the notes after them."], "whole_molecule": "No adsorbed state in which it stays whole is given.", "fastest_reaction_by_r²SCAN+rVV10_at_400_C": {"equation": "MoOCl₄ → MoOCl₃* + Cl*", "doubts": ["Some of these results are doubtful; see the notes after them."], "sort": "scission of its Mo–Cl bond", "bader_charge_of_the_gas's_atoms_at_its_end_e": -2.13, "vibrations": "calculated", "notes_on_the_results": {"doubts": ["No barrier was found on the path to its product, so its rate is an upper limit."]}}, "log10_rate_of_the_fastest_reaction_per_site_per_second": {"r²SCAN+rVV10": [4.2, 4.1, 4.1], "rev-vdW-DF2": [4.2, 4.1, 4.1], "optB88-vdW": [4.2, 4.1, 4.1], "spread": [0.0, 0.0, 0.0]}, "other_reactions": [{"equation": "MoOCl₄ → MoCl₄* + O*", "doubts": ["Some of these results are doubtful; see the notes after them."], "r²SCAN+rVV10": {"top_eV": -6.28}, "notes_on_the_results": {"doubts": ["Its saddle is DFT's version of a proposed path's top, and wasn't joined to the reactants and the product, so a higher one may lie on the way.", "Its reaction energy is that of a lower form of the product, to which no way was calculated."]}}], "notes_on_the_results": {"doubts": ["No bound state of the whole molecule was found.", "The search for poses also met a reacted state (MoOCl₄ → MoOCl* + Cl* + Cl* + Cl*) at about -8.4 eV in r²SCAN+rVV10, below the bound molecule and every product on the surface that is given. No path to it is given, so the molecule may be held more firmly than these values and rates suggest."]}}, "fluorinated SiO₂": {"cell": "1.45 nm², 95 atoms before the gas, 1×1 k-points and 570 eV", "whole_molecule": {"held_by": "no bond or hydrogen bond, going by distances", "shortest_distances_Å": {"its Mo to the face's O": 3.42}, "bader_charge_of_the_bound_molecule_e": 0.03, "binding_energy_eV": {"r²SCAN+rVV10": -0.7, "rev-vdW-DF2": -0.55, "optB88-vdW": -0.86, "HSE06-D3(BJ)": -0.88, "ωB97M-V": -0.77, "spread": "0.33 eV (47%)"}, "vibrations": "calculated", "desorption": {"log10_prefactor_per_second_at_400_C": 16.7, "log10_rate_constant_per_second": {"r²SCAN+rVV10": [11.3, 12.6, "at once"], "rev-vdW-DF2": [12.7, "at once", "at once"], "optB88-vdW": [9.8, 11.3, 12.3], "HSE06-D3(BJ)": [9.5, 11.2, 12.1], "ωB97M-V": [10.6, 12.0, 12.8], "spread": [3.2, null, null]}}}, "fastest_reaction_by_r²SCAN+rVV10_at_400_C": {"equation": "F* + MoOCl₄ → Cl* + MoOFCl₃", "doubts": ["Some of these results are doubtful; see the notes after them."], "sort": "a swap of its Cl for the face's F", "lengths_at_its_top_Å": {"F–Si, parting": 2.16, "Mo–F, forming": 2.0, "Cl–Si, forming": 2.12}, "barrier_eV": {"r²SCAN+rVV10": 1.28, "rev-vdW-DF2": 1.21, "optB88-vdW": 1.36, "HSE06-D3(BJ)": 1.46, "ωB97M-V": 1.34, "spread": "0.25 eV (20%)"}, "top_eV": {"r²SCAN+rVV10": 0.58, "rev-vdW-DF2": 0.66, "optB88-vdW": 0.5, "HSE06-D3(BJ)": 0.58, "ωB97M-V": 0.56, "spread": "0.16 eV (28%)"}, "reaction_energy_with_the_by_product_in_the_gas_eV": {"r²SCAN+rVV10": 0.44, "rev-vdW-DF2": 0.41, "optB88-vdW": 0.4, "HSE06-D3(BJ)": 0.43, "ωB97M-V": 0.39, "spread": "0.05 eV (11%)"}, "desorption_barrier_of_the_by_product_eV": {"r²SCAN+rVV10": 0.37, "rev-vdW-DF2": 0.29, "optB88-vdW": 0.46, "HSE06-D3(BJ)": 0.46, "ωB97M-V": 0.38, "spread": "0.17 eV (46%)"}, "vibrations": "calculated", "log10_prefactor_per_second_at_400_C": 12.1, "notes_on_the_results": {"doubts": ["A stretch of its way has no located saddle, and a higher one may lie there."]}}, "log10_rate_of_the_fastest_reaction_per_site_per_second": {"r²SCAN+rVV10": [-7.2, -5.8, -4.9], "rev-vdW-DF2": [-8.0, -6.4, -5.4], "optB88-vdW": [-6.5, -5.2, -4.4], "HSE06-D3(BJ)": [-7.2, -5.8, -4.9], "ωB97M-V": [-7.1, -5.7, -4.8], "spread": [1.5, 1.2, 1.0]}, "other_reactions": [{"equation": "MoOCl₄ → MoOCl₃* + Cl*, opening one of the face's Si–O bonds", "doubts": ["Some of these results are doubtful; see the notes after them."], "r²SCAN+rVV10": {"top_eV": 0.6}, "notes_on_the_results": {"doubts": ["At 400 °C its product mostly falls back.", "A stretch of its way has no located saddle, and a higher one may lie there."]}}, {"equation": "MoOCl₄ → MoOCl₄*, with its Mo=O added across a bond of the face's Si, which opens", "doubts": ["Some of these results are doubtful; see the notes after them."], "r²SCAN+rVV10": {"top_eV": 0.62}, "notes_on_the_results": {"doubts": ["At 400 °C its product mostly falls back.", "A stretch of its way has no located saddle, and a higher one may lie there."]}}, {"equation": "F* + MoOCl₄ → MoOFCl₄*, bound by one of its O in the place of that F", "r²SCAN+rVV10": {"top_eV": 0.74}, "notes_on_the_results": {"doubts": ["At 400 °C its product mostly falls back."]}}, {"equation": "MoOCl₄ → MoOCl₃* + Cl*", "r²SCAN+rVV10": {"top_eV": 2.01}}]}}, "co_reactant_on_the_clean_surface": {"Mo(110)": {"cell": "1.12 nm², 64 atoms before the gas, 3×3 k-points and 510 eV", "whole_molecule": {"held_by": "2 bonds between its H and the face's Mo", "shortest_distances_Å": {"its H to the face's Mo": 1.88}, "its_most_stretched_bond": "H–H, by 17%", "bader_charge_of_the_bound_molecule_e": -0.17, "binding_energy_eV": {"r²SCAN+rVV10": -0.5, "rev-vdW-DF2": -0.4, "optB88-vdW": -0.35, "spread": "0.15 eV (30%)"}, "vibrations": "calculated", "desorption": {"log10_prefactor_per_second_at_400_C": 14.4, "log10_rate_constant_per_second": {"r²SCAN+rVV10": [10.2, 11.2, 11.7], "rev-vdW-DF2": [11.1, 11.9, 12.3], "optB88-vdW": [11.6, 12.3, 12.6], "spread": [1.4, 1.1, 0.9]}}}, "fastest_reaction_by_r²SCAN+rVV10_at_400_C": {"equation": "H₂ → H* + H*", "doubts": ["Some of these results are doubtful; see the notes after them."], "sort": "scission of its H–H bond", "lengths_at_its_top_Å": {"H–H, parting": 1.06}, "bader_charge_of_the_gas's_atoms_at_its_end_e": -0.98, "barrier_eV": {"r²SCAN+rVV10": 0.05, "rev-vdW-DF2": 0.07, "optB88-vdW": 0.08, "spread": "0.03 eV"}, "top_eV": {"r²SCAN+rVV10": -0.45, "rev-vdW-DF2": -0.34, "optB88-vdW": -0.27, "spread": "0.18 eV (40%)"}, "reaction_energy_eV": {"r²SCAN+rVV10": -1.62, "rev-vdW-DF2": -1.41, "optB88-vdW": -1.33, "spread": "0.29 eV (18%)"}, "vibrations": "calculated", "log10_prefactor_per_second_at_400_C": 13.0, "notes_on_the_results": {"doubts": ["By r²SCAN+rVV10 at 400 °C its H could return within a second, so its rate holds only if that H is carried off."]}}, "log10_rate_of_the_fastest_reaction_per_site_per_second": {"r²SCAN+rVV10": [6.2, 6.2, 6.1], "rev-vdW-DF2": [6.2, 6.1, 6.0], "optB88-vdW": [6.2, 6.0, 5.9], "spread": [0.0, 0.2, 0.2]}}}, "comparison": {"about": "These are calculated steps on ideal slabs, and no forecast of whether or where a film grows, even where the methods agree. A rule that we built on such steps called 22 of 50 published cases of selective deposition rightly (44%), where always saying “no selectivity” gets 25. What follows comes from the same states as the rates above. The precursor's uptake is how often an empty site gains it for at least a second. Where the bound molecule stays that long, every collision is assumed to count, less any that a calculated saddle before that state turns back. Otherwise it's the collisions times the chance of its likeliest reaction that leaves its central atom there. It has a range where a product can fall back or carry that atom off, or where the whole molecule, if it ignored its neighbours, would fill most sites but leaves within a second, as the further step that uses that state up takes a second or no time. Where r²SCAN+rVV10 has a by-product leave within that second, its calculated exit is the further step, and gives no range.", "log10_of_the_precursor's_uptake_on_Mo(110)_over_that_on_fluorinated SiO₂": {"r²SCAN+rVV10": ["11.4 to 13.8", "9.9 to 14.7", "8.9 to 15.2"], "rev-vdW-DF2": ["11.9 to 15.0", "10.3 to 15.6", "9.2 to 16.0"], "optB88-vdW": ["10.4 to 13.0", "9.1 to 14.0", "8.2 to 14.7"], "spread": [2.0, 1.6, 1.3]}, "at_400_C": "By r²SCAN+rVV10, on Mo(110) the precursor is taken up by reacting (MoOCl₄ → MoOCl₃* + Cl*), at about 10^4 s⁻¹. On Mo(110) DFT didn't search for a barrier on the way to that path's start, so the rate may be too high. On fluorinated SiO₂ the precursor is taken up by reacting (MoOCl₄ → MoOCl₃* + Cl*, opening one of the face's Si–O bonds), at under 10^-10 s⁻¹, or at about 10^-6 s⁻¹ if the product of another path (F* + MoOCl₄ → Cl* + MoOFCl₃), which can fall back or desorb, is used up at once. On fluorinated SiO₂ part of that reaction's way has no calculated top, so the rate may be too high. On fluorinated SiO₂ that reaction may have an easier way than the one that is given, so the rate may be too low. Its calculated uptake is at least tenfold faster on Mo(110) by all 3 methods."}, "run_times": {"about": "Measured hours of all the calculations that this pair draws on, most of which other records share. A card is a GPU.", "programs": ["dft", "dft", "PET-MAD-S 1.6.0", "simple-dftd3 1.7"], "r²SCAN+rVV10": {"core_hours": 401.32, "card_hours": 0.03}, "rev-vdW-DF2": {"core_hours": 16.61}, "optB88-vdW": {"core_hours": 18.52}, "HSE06-D3(BJ)": {"core_hours": 38.12}, "ωB97M-V": {"core_hours": 82.1}, "searches, and other runs": {"core_hours": 110.16, "card_hours": 0.1}}}